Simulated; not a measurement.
{"formula": "ZnGa2S4", "space_group": "P-42m", "property": "Raman spectrum", "method": {"name": "harmonic modes at Γ, from force constants, Born charges and Raman tensors by perturbation theory in r²SCAN, with Placzek's formula for a powder's areas at 532 nm and 300 K, off resonance", "program": "The DFT code, with our own scripts for the modes, their symmetries and their areas", "known_error": "In our tests on 40 insulators, half of 110 measured Raman lines were met within 1.4%, and nine in ten within 7%; the line of largest area was the one that is measured strongest in 8 of 10 crystals (whose spectra we took from memory), and no efficiency was set against a measured one."}, "notes": ["Strongest means of largest area. Widths aren't calculated, and a narrow line may stand taller.", "Only a few kinds of bond are examined in naming a mode's motion, so it may also stretch others.", "Stability away from Γ wasn't calculated.", "The remaining notes are on the crystal's structure and ground state.", "A real form can lie above another if it is made at high pressure or temperature. DFT can also misrank two forms, as r²SCAN puts rutile above anatase, and hcp Co above bcc.", "The gap in r²SCAN is typically 20 to 30% too narrow, by our tests."], "caution": "Some of these results are doubtful; see the notes after them.", "structure": {"cell": {"a": 5.191, "c": 5.387}, "sites": [["Zn", "1a", 0, 0, 0], ["Ga", "2f", 0.5, 0, 0.5], ["S", "4n", 0.2621, 0.2621, 0.2453]], "relaxed_in": "r²SCAN", "starting_structure": "a calculated one from the Materials Project"}, "values": {"lines_allowed_by_symmetry": 11, "strongest_line_cm-1": 264, "strongest_line_percent_of_area": 58, "strongest_line_efficiency_1e-9_per_cm_per_sr": 1100, "total_efficiency_1e-9_per_cm_per_sr": 1800, "lines": [{"frequency_cm-1": 99, "symmetry": "E", "area_percent_of_strongest": 1, "kinetic_energy_and_motion": "Zn 48%, Ga 33%, S 18%"}, {"frequency_cm-1": 128, "symmetry": "B2", "area_percent_of_strongest": 6, "kinetic_energy_and_motion": "Zn 57%, S 38%"}, {"frequency_cm-1": 150, "symmetry": "E", "area_percent_of_strongest": 14, "kinetic_energy_and_motion": "Ga 52%, S 48%"}, {"frequency_cm-1": 264, "symmetry": "A1", "area_percent_of_strongest": 100, "kinetic_energy_and_motion": "S 100%"}, {"frequency_cm-1": 272, "symmetry": "B2", "area_percent_of_strongest": 2, "kinetic_energy_and_motion": "S 70%, Zn 24%; stretches Zn–S"}, {"frequency_cm-1": 273, "symmetry": "E", "area_percent_of_strongest": 8, "kinetic_energy_and_motion": "S 44%, Zn 28%, Ga 28%; stretches Zn–S"}, {"frequency_cm-1": 314, "symmetry": "E", "area_percent_of_strongest": 4, "kinetic_energy_and_motion": "S 78%, Ga 19%; stretches Ga–S"}, {"frequency_cm-1": 337, "symmetry": "E", "area_percent_of_strongest": 3, "kinetic_energy_and_motion": "S 74%, Ga 26%; stretches Ga–S"}, {"frequency_cm-1": 347, "symmetry": "B2", "area_percent_of_strongest": "<1", "kinetic_energy_and_motion": "S 53%, Ga 47%; stretches Ga–S"}, {"frequency_cm-1": 348, "symmetry": "A1", "area_percent_of_strongest": 32, "kinetic_energy_and_motion": "S 100%; stretches Zn–S and Ga–S"}, {"frequency_cm-1": 354, "symmetry": "B1", "area_percent_of_strongest": "<1", "kinetic_energy_and_motion": "S 100%; stretches Ga–S"}], "optical_modes_by_where_symmetry_allows_them": {"Raman": "2A1 + B1", "Raman and infrared": "3B2 + 5E", "neither Raman nor infrared": "2A2"}, "mean_electronic_permittivity": 5.55}, "ground_state": {"method": "r²SCAN", "program": "dft", "energy_above_hull_meV_per_atom": 9, "magnetic_order": "none"}, "notes_on_the_results": {"notes": ["In the vibration at 264 cm⁻¹, with the largest move of an atom taken as 0.1 Å, the first-order changes of length include +0.03 Å for Ga–S (2.29 Å long) and +0.04 Å for Zn–S (2.33 Å long).", "With a least direct gap of only 2.54 eV in r²SCAN, the Raman strengths are rough, and in our test a gap of 1.2 eV gave ZnO the wrong strongest line. They grow fast as a gap narrows, so any error in the gap shows in them, and a laser of 2.33 eV that is near the real gap, or above it, gives other strengths, by resonance.", "Polar modes are given at their transverse frequencies, with only the Raman area that is scattered within about 15 cm⁻¹ of those. Their longitudinal and oblique waves scatter at other frequencies, up to 392 cm⁻¹, and are left out of the lines, the total and the shares.", "The remaining notes are on the crystal's structure and ground state.", "The crystal lies 9 meV per atom above another structure of this formula, one from the Materials Project in space group I-4."]}, "run_times": {"this_property": ["r²SCAN DFPT Γ-point phonons, permittivity and Born charges with their ground state (7 atoms, 96 k-points, further k-points of its own for the field's response): 44 s on 4 vCPUs (AMD EPYC 9R45).", "r²SCAN DFPT Raman tensors and χ⁽²⁾ with their ground state (7 atoms, 5×5×5 k-mesh, 294-point k-mesh for the density and further k-points of its own for the field's response): 35 s on 16 vCPUs (AMD EPYC).", "Together these used 12 vCPU-minutes."]}}